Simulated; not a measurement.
{"formula": "ScPdSi", "space_group": "Pnma", "property": "surface energy and work function", "of": {"face": "(0 0 1)", "termination": "Pd, with Si at 0.25 Å beneath it as cut"}, "method": {"name": "r²SCAN on a slab", "program": "dft", "known_error": "In our r²SCAN tests, work functions were 0.2 eV too low on average and up to 0.7 (37 faces of 16 crystals), and five elements' mean surface energies within 21% of measurement; compounds' are untested."}, "notes": ["The surface stress is rough: in our test on one face of a metal, it went from 0.8 to 1.9 N/m with the mesh and the thickness.", "The slab is bare and stoichiometric. A learned potential (PET-OMat) chose its cut and starting positions, from which r²SCAN relaxed it. A reconstruction may have been missed, and no other thickness was tried."], "values": {"surface_energy_J_per_m2": 1.86, "work_function_eV": 4.47, "tensile_surface_stress_averaged_over_directions_N_per_m": 2.3, "outer_atoms_move_out_from_slab_middle_A": {"Pd": -0.18}}, "structure": {"cell": {"a": 6.574, "b": 4.071, "c": 7.412}, "sites": [["Sc", "4c", 0.0085, 0.25, 0.1941], ["Pd", "4c", 0.1711, 0.25, 0.573], ["Si", "4c", 0.283, 0.25, 0.893]], "relaxed_in": "r²SCAN", "starting_structure": "a calculated one from the Materials Project", "slab": {"atoms": 24, "thickness_A": 14.8, "surface_cell": {"a": 4.07, "b": 6.57, "gamma": 90.0}}}, "ground_state": {"method": "r²SCAN", "program": "dft", "energy_above_hull_meV_per_atom": 0, "magnetic_order": "none"}, "notes_on_the_results": {"notes": ["The cut breaks 14.9 Pd–Si (2.45 Å), 14.9 Sc–Pd (2.97 to 3.01 Å), 7.5 Sc–Sc (3.53 Å) and 7.5 Sc–Si (2.87 Å) bonds per nm², for the two new faces together.", "Another cut of this face gives 1.88 J/m²."]}, "run_times": {"this_property": ["The learned potential PET-OMat, first guess at the structure, which DFT may not use (12 atoms): 10 s on 4 vCPUs (Intel Xeon).", "The learned potential PET-OMat, screening and relaxations of candidate slabs, 3 runs (at most 112 atoms): from 30 s (1 face) to 2.4 min (13 faces) on 16 vCPUs (Intel Xeon), summing to 3.5 min.", "r²SCAN relaxation in a fixed cell, 4 runs (cell with vacuum, 6 steps): from 25 s (24 atoms, 45 k-points) to 58 s (36 atoms, 36 k-points) on 16 vCPUs (AMD EPYC), summing to 2.8 min.", "r²SCAN single point, 7 runs: from 16 s (12 atoms, 1,134 k-points) to 44 s (24 atoms, 126 k-points, cell with vacuum) on 16 vCPUs (AMD EPYC), summing to 3.4 min.", "Together these used 2.6 vCPU-hours.", "These runs were for 4 cuts of its faces together."]}}